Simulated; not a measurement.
{"formula": "MgGaTe3", "space_group": "P2_1/m", "property": "relaxed structure and formation energy", "method": {"name": "r²SCAN+rVV10", "program": "dft", "known_error": "On layered crystals in our tests, it missed measured formation enthalpies by 0.08 eV per atom and volumes by 1.9% on average. Its competing phases and elements may have used any of our builds. Put on one zero, their energies agreed within 0.13 meV per atom in nine of ten, but about one magnetic run in fifty ended in another state."}, "notes": ["A learned potential took the relaxation's first steps, and DFT finished it. No distortion of lower symmetry was looked for, except any that an order of spins or orbitals brings, so the crystal may be unstable against one.", "The values with spin–orbit coupling rest on a further run, with no atom moved. All the others leave it out.", "The hull is built from a list of measured and predicted phases of these elements, in the same method. Most of those were relaxed by a learned potential and then loosely by DFT, which in a few left the potential's cell as it was.", "The states at the Fermi level are averaged over about 0.1 eV.", "A label such as Te1 counts that element's sites, in the structure's order.", "The formation energy is relative to hcp Mg, α-Ga and trigonal Te.", "Our list of phases has no other structure of this formula, so none was compared."], "structure": {"cell": {"a": 6.73, "b": 4.335, "c": 10.981, "beta": 99.09}, "sites": [["Mg", "2e", 0.1511, 0.25, 0.0958], ["Ga", "2e", 0.4664, 0.25, 0.6155], ["Te", "2e", 0.0776, 0.25, 0.8336], ["Te", "2e", 0.5627, 0.25, 0.8529], ["Te", "2e", 0.7501, 0.25, 0.4701]], "relaxed_in": "r²SCAN+rVV10", "before_relaxation": {"source": "a calculated one from the Alexandria database", "space_group": "P2_1/m", "cell": {"a": 6.623, "b": 4.484, "c": 11.342, "beta": 98.97}, "sites": [["Mg", "2e", 0.1512, 0.25, 0.0952], ["Ga", "2e", 0.4626, 0.25, 0.6086], ["Te", "2e", 0.0824, 0.25, 0.839], ["Te", "2e", 0.5672, 0.25, 0.8451], ["Te", "2e", 0.7554, 0.25, 0.4668]]}}, "values": {"formation_energy_eV_per_atom": -0.509, "energy_above_hull_meV_per_atom": 106, "cohesive_energy_eV_per_atom": 2.98, "band_gap_eV": 0.0, "states_at_fermi_level_per_eV_per_atom": 0.16, "unenhanced_sommerfeld_coefficient_mJ_per_K2_per_mol_of_atoms": 0.38, "density_g_per_cm3": 5.01, "volume_Å3_per_atom": 31.64, "magnetic_order": "none", "formation_energy_with_spin_orbit_eV_per_atom": -0.503, "band_gap_with_spin_orbit_eV": 0.0, "states_at_fermi_level_with_spin_orbit_per_eV_per_atom": 0.17, "dimensions_of_bonding": 2, "is_polar": false, "nearest_neighbours_Å": {"Ga–Te": 2.59, "Mg–Te": 2.84}, "neighbours": {"Mg": "5 Te (3 at 2.84 and 2 at 2.90 Å) [MgTe₅ square pyramid]", "Ga": "4 Te (1 at 2.59, 1 at 2.68 and 2 at 2.70 Å) [GaTe₄ tetrahedron, angles 101 to 121°]", "Te1": "3 Mg at 2.84 Å and 1 Te at 3.24 Å", "Te2": "1 Ga at 2.59 Å, 2 Mg at 2.90 Å and 1 Te at 3.24 Å", "Te3": "3 Ga (1 at 2.68 and 2 at 2.70 Å)"}, "shortest_distances_of_other_pairs_Å": {"Ga–Ga": 3.42, "Mg–Mg": 3.45}, "lowest_mixture_of_other_formulas": [{"formula": "MgGa2Te4", "space_group": "I-4", "share_of_atoms": 0.7, "formation_energy_eV_per_atom": -0.572, "structure_is_by_analogy": true}, {"formula": "MgTe2", "space_group": "Pa-3", "share_of_atoms": 0.3, "formation_energy_eV_per_atom": -0.716, "structure_is_from": "the Materials Project"}], "energy_above_that_mixture_meV_per_atom": 106}, "notes_on_the_results": {"notes": ["Through its 5 Te, Mg shares edges with 4 Mg, and corners with 2 Ga. Through its 4 Te, Ga shares edges with 2 Ga, and corners with 2 Mg and 2 Ga (Ga–Te–Ga 107°).", "The strongest bonds, judged by their lengths, form layers, and the shortest contact between those is Te–Te at 3.24 Å.", "No moments survive from a start with parallel spins."]}, "run_times": {"relaxation_and_ground_state": ["The learned potential PET-MAD, first guess at the structure, which DFT may not use (10 atoms): 18 s on 4 vCPUs (AMD EPYC).", "r²SCAN+rVV10 single point (10 atoms, 36 k-points, spin-polarised): 18 s on 4 vCPUs (AMD EPYC).", "r²SCAN+rVV10 single point, 2 runs (10 atoms, 120 k-points, light settings): 6 s and 9 s (spin-polarised) on 16 vCPUs (AMD EPYC).", "r²SCAN+rVV10 relaxation, 2 runs (10 atoms): 23 s (126 k-points, 8 steps) and 28 s (288 k-points, 6 steps) on 16 vCPUs (AMD EPYC).", "r²SCAN+rVV10 single point with band energies (10 atoms, 150 k-points, bands at 209 k-points): 16 s on 16 vCPUs (AMD EPYC).", "r²SCAN+rVV10 single point with density of states (10 atoms, 72 k-points, 576-point k-mesh for the density of states): 17 s on 16 vCPUs (AMD EPYC).", "r²SCAN+rVV10+SOC single point with density of states (10 atoms, 72 k-points, 576-point k-mesh for the density of states): 43 s on 16 vCPUs (AMD EPYC).", "Together these used 40 vCPU-minutes."]}}